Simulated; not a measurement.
{"formula": "Be3Mn4Si3O12Se", "space_group": "P-43n", "property": "altermagnetism and spin splitting", "method": {"name": "r²SCAN+U (U = 1.7 eV on Mn)", "program": "dft", "known_error": "Its classing of a given order agreed with a second analysis for all 137 antiferromagnets in our tests, and r²SCAN overstated the largest splitting by 40% in the one metal that we set against photoemission (Yang et al., arXiv:2405.12575)."}, "notes": ["These values belong to the calculated collinear order, which may well not be the real one, and another order would have others.", "The remaining notes are on the crystal's structure and ground state.", "In our tests on oxides, the gap in r²SCAN with a U missed measured ones by 0.5 eV on average, and was about as often too wide as too narrow.", "r²SCAN+U can choose the wrong magnetic order, or give one to a crystal that really has none."], "values": {"is_altermagnet": true, "largest_spin_moment_within_a_sphere_μB": 4.12, "wave_type": "d", "mean_splitting_in_the_top_1_eV_of_filled_states_eV": 0.026, "mean_splitting_in_the_bottom_1_eV_of_empty_states_eV": 0.05, "largest_splitting_in_those_filled_states_eV": 0.153, "is_clearly_below_other_sorts_of_order": false, "best_other_order_less_best_altermagnet_meV_per_magnetic_atom": 0.0}, "structure": {"cell": {"a": 8.351}, "sites": [["Be", "6c", 0.25, 0.5, 0], ["Mn", "8e", 0.1774, 0.1774, 0.1774], ["Si", "6d", 0.25, 0, 0.5], ["O", "24i", 0.0793, 0.3578, 0.6425], ["Se", "2a", 0, 0, 0]], "relaxed_in": "r²SCAN+U (U = 1.7 eV on Mn)", "starting_structure": "a calculated one from the Materials Project"}, "ground_state": {"method": "r²SCAN+U", "program": "dft", "energy_above_hull_meV_per_atom": 0, "magnetic_order": "antiferromagnetic"}, "notes_on_the_results": {"notes": ["In the calculated order, spins are opposed in 2/3 of the Mn–Mn pairs at 4.19 Å and in 2/3 at 4.51 Å. The real crystal's pattern can be another.", "It is an altermagnet, of d-wave type. No translation or inversion takes one spin's atoms to the other's, but a fourfold rotoinversion does. So the two spins' bands are split, with a sign that changes across two surfaces through Γ. Of the orders that were searched, the best that isn't an altermagnet lies within 0.5 meV per Mn of it, which is too close to rank. That compares the best order of each sort on the structure and k-points of the search's rougher runs, and so leaves out what each gains by relaxing. An order that alternates from cell to cell is no altermagnet. For each of the 5 distinct ways to double the cell, the one that is most like this order was also run, with no atom moved from this order's own relaxed structure. The lowest of those, which alternates across the (110) planes, lies within 0.5 meV per Mn of it, which is too close to rank. The energy that is given for the best other order counts the lowest of the doubled cells too.", "The splittings leave out spin–orbit coupling, and are between each band and the same band of the other spin at its k-point. A mean splitting is over a mesh of 251 k-points that is skewed to keep off the planes where symmetry allows no splitting. The largest splitting found in the top 1 eV of the filled states is 0.15 eV, between −0.73 and −0.58 eV from the valence top, at a point near k = (0.3, 0.25, 0.02). Bands are paired in order of energy, which understates a splitting where they cross. Here k is in the reciprocal axes of the conventional cell."]}, "run_times": {"this_property": ["r²SCAN+U single point with band energies (46 atoms, 5×5×5 k-mesh, bands at 125 k-points, spin-polarised): 3.6 min on 16 vCPUs (AMD EPYC).", "r²SCAN+U single point, 6 runs (spin-polarised): from 20 s (46 atoms, 32 k-points) to 56 s (92 atoms, 16 k-points) on 16 vCPUs (AMD EPYC), summing to 3.6 min.", "Together these used 1.9 vCPU-hours."]}}